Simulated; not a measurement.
{"formula": "SrGdCuSe2S", "space_group": "Cmcm", "property": "electric field gradients and quadrupole couplings", "method": {"name": "r²SCAN", "program": "dft", "known_error": "In our tests on 74 crystals, none a known magnet or with a U, 83 quadrupole couplings lay typically 10% from the measured ones, but small ones can be far off, and in four salts with nearly degenerate d orbitals Fe's Mössbauer splittings were mostly 1.6 to 3 times too large."}, "notes": ["The gradients are for atoms at rest. Vzz is the tensor's principal value of largest size. A coupling is the size of eQVzz/h, for the isotope's tabulated quadrupole moment Q (Stone, IAEA, INDC(NDS)-0833, 2021).", "Spin–orbit coupling is left out, which can move the gradients at and beside Gd. In our tests it moved some heavy elements' by next to nothing, and Bi's in Bi₂Se₃ by over half.", "The gradient at Gd is less sure than the known error says: in our tests on three metals, Gd's was 0.4 to 1.6 times the measured one.", "The gradients are those of the magnetic state, whose order, uneven filling of the orbitals or slight distortion can give a site a gradient or an asymmetry that the structure's symmetry forbids. Where it makes a site's atoms differ, the largest is given. An NQR line leaves out the hyperfine field of that order, which would split it.", "The remaining notes are on the crystal's structure and ground state.", "The gap in r²SCAN is typically 20 to 30% too narrow, by our tests.", "r²SCAN can choose the wrong magnetic order, or give one to a crystal that really has none."], "caution": "Some of these results are doubtful; see the notes after them.", "values": {"sites": {"Sr": {"Vzz_1e21_V_per_m2": 1.95, "asymmetry": 0.88, "isotope": "87Sr", "quadrupole_coupling_size_MHz": 14.4, "highest_NQR_line_MHz": 2.24}, "Gd": {"Vzz_1e21_V_per_m2": -1.6, "asymmetry": 0.95, "isotope": "155Gd", "quadrupole_coupling_size_MHz": 49.1, "highest_NQR_line_MHz": 28.0}, "Cu": {"Vzz_1e21_V_per_m2": -0.39, "asymmetry": 0.16, "Vzz_axis": "along c", "isotope": "63Cu", "quadrupole_coupling_size_MHz": 2.05, "highest_NQR_line_MHz": 1.03}, "Se": {"Vzz_1e21_V_per_m2": 9.53, "asymmetry": 0.22}, "S": {"Vzz_1e21_V_per_m2": 5.13, "asymmetry": 0.71, "isotope": "33S", "quadrupole_coupling_size_MHz": 8.6, "highest_NQR_line_MHz": 4.65}}}, "structure": {"cell": {"a": 4.062, "b": 13.406, "c": 10.414}, "sites": [["Sr", "4c", 0, 0.2616, 0.25], ["Gd", "4a", 0, 0, 0], ["Cu", "4c", 0, 0.5255, 0.25], ["Se", "8f", 0, 0.3577, 0.5685], ["S", "4c", 0, 0.9292, 0.25]], "relaxed_in": "r²SCAN", "starting_structure": "a calculated one from the Open Quantum Materials Database"}, "ground_state": {"method": "r²SCAN", "program": "dft", "energy_above_hull_meV_per_atom": 0, "magnetic_order": "antiferromagnetic"}, "notes_on_the_results": {"notes": ["By Löwdin's projections, Cu's d orbitals hold 9.79 electrons, and dxy + dx²−y² − (dxz + dyz)/2 − dz² is +0.01, with z along the axis of Vzz. These counts move charge from anions to cations, so they compare only between sites with like neighbours, and to about 0.03 electron. A positive imbalance makes Vzz more positive, but uneven p orbitals, which aren't counted, often outweigh it.", "Where the asymmetry is near 1, Vzz's sign and axis say little."]}, "run_times": {"this_property": ["r²SCAN single point with electric field gradients (12 atoms, 144 k-points, spin-polarised): 23 s on 16 vCPUs (AMD EPYC).", "r²SCAN single point (12 atoms, 144 k-points, spin-polarised): 65 s on 16 vCPUs (Intel Xeon).", "Together these used 23 vCPU-minutes."]}}